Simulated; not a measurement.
{"formula": "CuAu2PS4", "space_group": "P1", "property": "electric field gradients and quadrupole couplings", "method": {"name": "r²SCAN", "program": "dft", "known_error": "These runs use's own PAW data, which differ from the ground state's."}, "notes": ["The gradients are for atoms at rest. Vzz is the tensor's principal value of largest size. A coupling is the size of eQVzz/h, for the isotope's tabulated quadrupole moment Q (Stone, IAEA, INDC(NDS)-0833, 2021). A site's number counts its element's sites in the structure's order.", "Spin–orbit coupling is left out, which can move the gradients at and beside Au. In our tests it moved some heavy elements' by next to nothing, and Bi's in Bi₂Se₃ by over half.", "The remaining notes are on the crystal's structure and ground state.", "r²SCAN puts Cu's and Ag's filled d levels too high, so such a compound's gap is typically 0.6 to 1.1 eV too narrow, and can close.", "With spin–orbit coupling a gap in r²SCAN is usually too narrow, so it needn't be nearer the real one than the gap without."], "caution": "Some of these results are doubtful; see the notes after them.", "values": {"sites": {"Cu": {"Vzz_1e21_V_per_m2": -1.3, "asymmetry": 0.93, "isotope": "63Cu", "quadrupole_coupling_size_MHz": 6.9, "highest_NQR_line_MHz": 3.91}, "Au1": {"Vzz_1e21_V_per_m2": -38.5, "asymmetry": 0.06, "Vzz_axis": "at 20° to its shortest bond (to S)", "isotope": "197Au", "quadrupole_coupling_size_MHz": 510, "highest_NQR_line_MHz": 255}, "Au2": {"Vzz_1e21_V_per_m2": -38.9, "asymmetry": 0.18, "Vzz_axis": "towards a neighbouring S", "isotope": "197Au", "quadrupole_coupling_size_MHz": 514, "highest_NQR_line_MHz": 258}, "P": {"Vzz_1e21_V_per_m2": 0.62, "asymmetry": 0.14}, "S1": {"Vzz_1e21_V_per_m2": 18.1, "asymmetry": 0.67, "isotope": "33S", "quadrupole_coupling_size_MHz": 30.3, "highest_NQR_line_MHz": 16.3}, "S2": {"Vzz_1e21_V_per_m2": 17.7, "asymmetry": 0.91, "isotope": "33S", "quadrupole_coupling_size_MHz": 29.7, "highest_NQR_line_MHz": 16.8}, "S3": {"Vzz_1e21_V_per_m2": 15.8, "asymmetry": 0.59, "isotope": "33S", "quadrupole_coupling_size_MHz": 26.6, "highest_NQR_line_MHz": 14.0}, "S4": {"Vzz_1e21_V_per_m2": 16.7, "asymmetry": 0.7, "isotope": "33S", "quadrupole_coupling_size_MHz": 28.0, "highest_NQR_line_MHz": 15.1}}}, "structure": {"cell": {"a": 5.914, "b": 5.968, "c": 6.129, "alpha": 118.1, "beta": 116.71, "gamma": 90.58}, "sites": [["Cu", "1a", 0, 0, 0], ["Au", "1a", 0.4802, 0.6387, 0.9466], ["Au", "1a", 0.4966, 0.7229, 0.4809], ["P", "1a", 0.7648, 0.2374, 0.4895], ["S", "1a", 0.0365, 0.5904, 0.6863], ["S", "1a", 0.4127, 0.2654, 0.2027], ["S", "1a", 0.697, 0.1824, 0.7728], ["S", "1a", 0.9074, 0.936, 0.291]], "relaxed_in": "r²SCAN", "starting_structure": "a calculated one from the Alexandria database"}, "ground_state": {"method": "r²SCAN", "program": "dft", "energy_above_hull_meV_per_atom": 57, "magnetic_order": "none"}, "notes_on_the_results": {"notes": ["By Löwdin's projections in the DFT code, Au1's d orbitals hold 9.71 electrons, and dxy + dx²−y² − (dxz + dyz)/2 − dz² is +0.17, with z along the axis of Vzz; Au2's d orbitals hold 9.70 electrons, and dxy + dx²−y² − (dxz + dyz)/2 − dz² is +0.21, with z along the axis of Vzz. These counts move charge from anions to cations, so they compare only between sites with like neighbours, and to about 0.03 electron. A positive imbalance makes Vzz more positive, but uneven p orbitals, which aren't counted, often outweigh it.", "The gradient at Au1 and Au2 is less sure than the known error says. Those of linear gold(I) were 11 to 38% too small, and those of square-planar gold(III) up to 1.9 mm/s off, most of all where the measured one is near zero.", "Where the asymmetry is near 1, Vzz's sign and axis say little."]}, "run_times": {"this_property": ["r²SCAN single point with electric field gradients (8 atoms, 252 k-points): 39 s on 4 vCPUs (Intel Xeon).", "r²SCAN single point (8 atoms, 252 k-points): 16 s on 16 vCPUs (AMD EPYC).", "Together these used 6.9 vCPU-minutes."]}}